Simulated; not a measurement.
{"formula": "Ag5Ga4", "space_group": "Immm", "property": "Bader charges", "method": {"name": "r²SCAN, with Bader's analysis of the density", "program": "our DFT code", "known_error": "In our tests on over 100 crystals, our DFT code's and VASP's mean charges of an element differed by 0.01 e in the median, and by about 0.3 e at most, in perchlorates, where our DFT code's match a calculation with all the electrons."}, "notes": ["Sites are numbered by element in the order of the structure's list, and are given only where an element's atoms differ by 0.05 e or more.", "A Bader charge is not an oxidation state: in a salt it's usually smaller, and in an alloy it also counts how the atoms share the space.", "Our own script averages the atoms' charges, and gives any maximum of the density on a bond between two like atoms of a non-metal or metalloid to those atoms.", "Electrons between the atoms, as in an electride, count as an atom's unless the density has a maximum there."], "caution": "The crystal's structure or ground state is in some doubt; see the notes after the results.", "values": {"mean_charges_e": {"Ag": -0.11, "Ga": 0.14}, "charges_of_unlike_sites_e": {"Ag1": -0.13, "Ag2": -0.07, "Ag3": -0.14}, "mean_basin_volumes_Å3": {"Ag": 17.8, "Ga": 16.1}}, "structure": {"cell": {"a": 2.918, "b": 8.586, "c": 12.228}, "sites": [["Ag", "2a", 0, 0, 0], ["Ag", "4g", 0, 0.3339, 0], ["Ag", "4i", 0, 0, 0.325], ["Ga", "8l", 0, 0.3288, 0.3343]], "relaxed_in": "r²SCAN", "starting_structure": "a calculated one from the Alexandria database"}, "ground_state": {"method": "r²SCAN", "program": "our DFT code", "energy_above_hull_meV_per_atom": 59, "magnetic_order": "none"}, "notes_on_the_results": {"notes": ["The remaining notes are on the crystal's structure and ground state.", "The crystal's relaxation moved far from the starting structure."]}, "run_times": {"this_property": ["Our DFT code, r²SCAN single point with Bader charges (9 atoms, 576 k-points): 36 s on 4 vCPUs (AMD EPYC)."]}}